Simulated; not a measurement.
{"subject": "Diffusion of one W adatom on Ru(0001) under 1.5% of biaxial tension", "series": ["Adatoms on Ru(0001) under 1.5% of biaxial tension, in which the adatom changes", "W adatoms on Ru(0001), under strain, in which the biaxial strain changes"], "substrate": "The cell has Ru₆₄ and one adatom, in 10.95 × 10.95 Å at 60°, and is 21.9 Å high. It was cut from the hcp crystal (a = 2.697 Å in r²SCAN+rVV10, and r²SCAN+rVV10's c/a of 1.577), with close-packed rows along x, and its lowest 32 atoms are held. The clean slab was relaxed in each semilocal method, also from one random shake, which found nothing lower by over 0.02 eV. No other reconstruction was tried, whatever the real face does.", "method": {"r²SCAN+rVV10": "Plane-wave PAW in the DFT code, with a cutoff of 450 eV (the middle of a smooth one), 3 × 3 k-points centred on Γ, Gaussian smearing of 0.15 eV extrapolated to zero, and a dipole correction. Sites and saddles were run without spin, unless a test of each found a lower magnetic state. Each site and saddle is converged to 0.03 eV/Å on DFT's own forces, and each saddle's DFT curvature along its path is negative or nearly zero, unless a doubt says otherwise. Forces had an SCF tolerance of 1e-6 eV an atom, which is looser than the default. Each energy had the default, and the program's search for lower electronic states.", "PBEsol": "Converged in the same way at its own lattice constant (-0.2%), with a cutoff of 420 eV. Its points began at r²SCAN+rVV10's, and it had no search of its own for other sites or paths.", "RPBE": "Converged in the same way at its own lattice constant (+1.4%), with a cutoff of 420 eV. Its points began at r²SCAN+rVV10's, and it had no search of its own for other sites or paths.", "search": "The learned potential PET-MAD-S v1.6.0 and then PET-OMAD-S v1.0.0, corrected to this case's 11 r²SCAN+rVV10 points, proposed the structures. From 6 unlike places it found 2 sites and traced 2 paths between sites, and 1 exchange with one surface atom, of which DFT followed the lowest if it came within about 0.6 eV of the hops. Every energy here is DFT's, but which sites a saddle joins, and the stability of each point in other directions, rest on that corrected potential. An exchange that DFT didn't follow can still end far below the adatom's lowest site.", "left_out": "The energies have no zero-point or thermal part, and no spin–orbit coupling. The cell is neutral, and the surface has no defects but those named."}, "known_errors": ["No measurement on a strained, capped, alloyed or partly covered metal was compared. Against 87 measured barriers on flat faces, mostly of metals, r²SCAN+rVV10's median error is 26% (0.08 eV), more often too high than too low, which misses our mark of 20%. Between cases that share an adatom or a substrate and differ by over 0.1 eV, it has the right order in 169 of 186 pairs, with a mean error of 47% of the mean difference. The measurements have errors too, and those of different laboratories sometimes differ severalfold. On the 67 that all three have, the median errors are 25% in r²SCAN+rVV10, 26% in PBEsol and 19% in RPBE.", "Against 26 measured adsorption energies of metal atoms, nearly all on metals, r²SCAN+rVV10's median error is 26% (0.53 eV; always guessing the measured median gives 15%), and it binds too strongly in 21. That misses our mark of 10%.", "A harder search from other starts, begun on another potential, was made for 24 random cases of this sort. It changed none of 31 barriers by over 0.03 eV, and 2 more had a value in only one of the searches. Rearranged structures are only met by chance, and it met one over 0.1 eV below the usual search's lowest in 1 of those cases. In one its lowest site was 1.6 eV (20%) higher.", "In 15 random cases on flat metals, two more layers with a finer k-mesh and more vacuum changed barriers by a mean of 0.01 eV (2% of their mean size) and at most 0.03 eV, and adsorption energies by a mean of 0.04 eV (1% or less of their mean size) and at most 0.14 eV. In 1 case the larger cell gave no barrier. In one more the two cells' lowest sites were unlike structures, 2.8 eV apart.", "In 11 random cases on flat metals, a wider cell changed barriers by a mean of 0.01 eV (3% of their mean size) and at most 0.07 eV, and adsorption energies by a mean of 0.04 eV (1% of their mean size) and at most 0.11 eV. In one more the two cells' lowest sites were unlike structures, 1.1 eV apart."], "meanings": "An adsorption energy is from the clean slab and the free atom, and is negative where the atom binds. A barrier for hopping is the highest saddle on the lowest route that was found from the adatom's lowest site to a copy of it, less that site's energy. A structure counts as rearranged, and not as a site, if an atom of the slab has left its place, or if the adatom lies over 2 Å below where it would touch the slab from above (by covalent radii).", "energies_eV": {"barrier for hopping, in the easiest direction": {"r²SCAN+rVV10": 0.631, "PBEsol": 0.621, "RPBE": 0.594}, "adsorption energy": {"r²SCAN+rVV10": -6.982, "PBEsol": -7.797, "RPBE": -6.435}}, "agreement_between_methods": ["The barrier for hopping spans 0.037 eV among these 3 methods, or 6% of their mean size.", "The adsorption energy spans 1.362 eV among these 3 methods, or 19% of their mean size.", "They agree on the sign of each energy that more than one of them gives."], "rates_per_second": {"about": "At 25, 100, 250 and 400 °C, for crossing one copy of that saddle from the site that its barrier counts from, by transition-state theory with no tunnelling or recrossing. Every method takes r²SCAN+rVV10's prefactors, which treat the adatom alone, on a held slab, as a quantum harmonic oscillator. The prefactors haven't been checked against measurements, and an error of 0.1 eV in a barrier changes a rate 49-fold at 25 °C and 5.6-fold at 400 °C.", "hopping, in the easiest direction": {"prefactor": "2.4e12, 2.3e12, 2.3e12, 2.3e12 (from vibrations of 2.9, 2.9 and 5.7 THz at the site, and 3.9 and 5.5 THz across the saddle)", "r²SCAN+rVV10": "5.1e1, 7.1e3, 2.0e6, 4.4e7", "PBEsol": "7.5e1, 9.6e3, 2.4e6, 5.3e7", "RPBE": "2.1e2, 2.2e4, 4.4e6, 8.4e7", "fastest_over_slowest": "4.2, 3.2, 2.3, 1.9"}}, "routes_in_r²SCAN+rVV10": {"barrier for hopping, in the easiest direction": "Routes of this height span the whole plane. On the corrected potential one of them has 2 moves, of 1.6 and 1.6 Å, and advances by (1.4, 2.4) Å."}, "sites_and_saddles_in_r²SCAN+rVV10": {"lowest site": {"place": "an hcp hollow (above an atom of the second layer)", "nearest_neighbours_A": "3 Ru at 2.33", "height_over_the_clean_slab's_outermost_atom_A": 1.68, "most_displaced_atom_of_the_slab": "Ru, by 0.16 Å", "adatom's_Bader_charge_e": 0.51, "adatom's_Hirshfeld_moment_muB": 0.0, "change_in_the_work_function_eV": -0.57, "atoms_around_the_adatom_A": "W 0.00 0.00 0.00; Ru 0.00 1.71 -1.59; Ru 1.48 -0.86 -1.59; Ru -1.48 -0.86 -1.59; Ru 2.76 1.59 -1.66; Ru -2.76 1.59 -1.66; Ru 0.00 -3.18 -1.66; Ru 0.00 0.00 -3.73"}, "saddle of the hop": {"energy_over_the_lowest_site_eV": 0.631, "place": "0.2 Å from a bridge", "nearest_neighbours_A": "2 Ru at 2.26, 1 Ru at 2.64", "height_over_the_clean_slab's_outermost_atom_A": 1.64, "most_displaced_atom_of_the_slab": "Ru, by 0.23 Å", "adatom's_Bader_charge_e": 0.47, "adatom's_Hirshfeld_moment_muB": 0.0, "change_in_the_work_function_eV": -0.52, "adatom's_rough_share_of_the_motion_along_the_path": 0.86, "atoms_around_the_adatom_A": "W 0.00 0.00 0.00; Ru 1.59 0.18 -1.59; Ru -1.59 0.18 -1.59; Ru 0.00 -2.17 -1.51; Ru 0.00 2.56 -1.57; Ru 0.00 0.97 -3.67; Ru 2.75 -2.20 -1.63; Ru -2.76 -2.20 -1.63; Ru 2.76 2.59 -1.64; Ru -2.76 2.59 -1.64; Ru 1.36 -1.39 -3.69; Ru -1.36 -1.39 -3.69"}, "other site 1": {"energy_over_the_lowest_site_eV": 0.493, "place": "an fcc hollow (above no atom of the second layer)", "nearest_neighbours_A": "3 Ru at 2.32", "height_over_the_clean_slab's_outermost_atom_A": 1.69, "most_displaced_atom_of_the_slab": "Ru, by 0.17 Å", "adatom's_Bader_charge_e": 0.52, "adatom's_Hirshfeld_moment_muB": 0.0, "change_in_the_work_function_eV": -0.52, "atoms_around_the_adatom_A": "W 0.00 0.00 0.00; Ru -1.48 0.85 -1.58; Ru 1.48 0.85 -1.58; Ru 0.00 -1.71 -1.58; Ru 0.00 3.18 -1.67; Ru -2.76 -1.59 -1.67; Ru 2.76 -1.59 -1.67; Ru -1.36 -0.79 -3.73; Ru 0.00 1.57 -3.73; Ru 1.36 -0.79 -3.73"}}, "clean_surface": {"work_function_eV": {"r²SCAN+rVV10": 5.08, "PBEsol": 5.12, "RPBE": 4.78}, "top_layer's_d_band_centre_from_the_Fermi_level_eV": {"r²SCAN+rVV10": {"Ru": -1.52}}}, "free_atom": {"moment_muB": {"r²SCAN+rVV10": 6.0, "PBEsol": 6.0, "RPBE": 6.0}, "note": "Each is that method's lowest state, while the real atom has 4 unpaired electrons (by ASE's table)."}, "run_times": ["r²SCAN+rVV10 relaxation of a bulk metal in the DFT code (2 atoms): 12 s on 8 vCPUs (AMD EPYC).", "r²SCAN+rVV10 relaxation of a clean slab (64 atoms): 827 s on 16 vCPUs (AMD EPYC).", "search for sites and paths on the learned potential PET-MAD-S v1.6.0 (65 atoms): 224 s on 8 vCPUs (AMD EPYC).", "r²SCAN+rVV10 single points that steer the search in the DFT code, 2 runs (65 atoms): 267 to 560 s each on 16 vCPUs (AMD EPYC, AMD EPYC 9755).", "search for sites and paths on the learned potential PET-OMAD-S v1.0.0, corrected to the DFT points so far, 2 runs (65 atoms): 105 to 121 s each on 8 vCPUs (AMD EPYC).", "r²SCAN+rVV10 points that settle a minimum, and its search for lower states, in the DFT code, 2 runs (65 atoms): 2,284 to 3,140 s each on 16 vCPUs (AMD EPYC 9755, Intel Xeon).", "r²SCAN+rVV10 points that settle a saddle, and its search for lower states, in the DFT code (65 atoms): 1,771 s on 16 vCPUs (AMD EPYC 9755).", "r²SCAN+rVV10 single point of a clean slab, with the search for lower states, in the DFT code (64 atoms): 818 s on 16 vCPUs (AMD EPYC).", "r²SCAN+rVV10 states of a free atom in the DFT code (1 atoms): 31 s on 8 vCPUs (AMD EPYC).", "r²SCAN+rVV10 single points for the adatom's vibrations in the DFT code, 2 runs (65 atoms): 292 to 470 s each on 16 vCPUs (Intel Xeon).", "PBEsol relaxation of a bulk metal in the DFT code (2 atoms): 8 s on 8 vCPUs (AMD EPYC).", "PBEsol relaxation of a clean slab, 2 runs (64 atoms): 13 to 172 s each on 16 vCPUs (AMD EPYC).", "PBEsol single point of a clean slab, with the search for lower states, in the DFT code (64 atoms): 170 s on 16 vCPUs (AMD EPYC).", "PBEsol states of a free atom in the DFT code (1 atoms): 13 s on 8 vCPUs (AMD EPYC).", "PBEsol points that settle a minimum, and its search for lower states, in the DFT code (65 atoms): 311 s on 16 vCPUs (Intel Xeon).", "PBEsol points that settle a saddle, and its search for lower states, in the DFT code (65 atoms): 313 s on 16 vCPUs (Intel Xeon).", "RPBE relaxation of a bulk metal in the DFT code (2 atoms): 8 s on 8 vCPUs (AMD EPYC).", "RPBE relaxation of a clean slab, 2 runs (64 atoms): 19 to 198 s each on 16 vCPUs (AMD EPYC).", "RPBE single point of a clean slab, with the search for lower states, in the DFT code (64 atoms): 254 s on 16 vCPUs (AMD EPYC).", "RPBE states of a free atom in the DFT code (1 atoms): 13 s on 8 vCPUs (AMD EPYC).", "RPBE points that settle a minimum, and its search for lower states, in the DFT code (65 atoms): 560 s on 16 vCPUs (Intel Xeon).", "RPBE points that settle a saddle, and its search for lower states, in the DFT code (65 atoms): 850 s on 16 vCPUs (Intel Xeon)."]}